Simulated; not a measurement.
{"material": "amorphous SiO₂/largely crystalline HfO₂ with an oxide layer of 75% Tc and 25% Te", "family": "dipole layers between amorphous silica and largely crystalline hafnia", "design": {"dopant": "Te", "codopant": "Tc", "share": 75}, "added_cations_1e14_per_cm2": {"Tc": 5.44, "Te": 1.81}, "method": "Learned potentials made this structure. NEP89 quenched the two films, and PET-MAD relaxed them, and then, with every mass set to 25 u, melted the middle of the stack at 5000 K, held it at 3200 K for 4.5 ps, cooled it to 1400 K in 9 ps and then to 100 K, and relaxed it. r²SCAN at 500 eV (PAW, Γ point, dipole correction) then relaxed it for up to 12 steps, towards 0.12 eV/Å. Atoms tagged 0 stayed where the potentials put them, and those tagged 2 moved as one body. The undoped stacks' and crystalline oxides' values were calculated beforehand in the DFT code, with the same PAW files. A threshold shift is the vacuum step of a blank, which is the same stack with a layer of HfO₂, less this stack's. In trials with Tc alone, no chain of bonds joined the silica to the hafnia in 8 of 11 cells. The shift of such a cell is that of two separate faces with the oxide between them, and not of a bonded gate stack.", "check_against_measurements": "This method missed its check: for six elements, differences between mean shifts were 0.32 V off, where 0.25 was allowed and predicting no change gives 0.44. That supports a large change's direction, and not its size. The other quantities are unchecked. No measured shift was compared for Tc. No measured shift was compared for Te.", "limits": "There is no silicon channel, gate metal or fixed charge, and the layer was put at the interface by hand. The potentials have no explicit long-range electrostatics. PET-MAD's energies favour large dipoles more than r²SCAN's do, so it probably exaggerates differences between layers. The slab's free faces can set its gap. The melt's height is fixed by an assumed volume for each oxide, which the added thickness mostly repeats.", "note": "This is one small glass. Its step scatters from glass to glass by 0.6 to 1.2 V, depending on the layer, so only the mean of many is a prediction. A state's shares are as the DFT code divides it among the atoms, and another division would give other shares.", "zero_of_the_shifts": "The blank only adds HfO₂ to HfO₂, which should shift nothing, yet its vacuum step lies 0.26 ± 0.05 V from that of the stack with no layer, for an unknown cause. So the zero of these shifts is unsure by about that much, and those from the blank were mostly more negative than the measured ones.", "left_out_of_the_mean_because": "the gap was under 0.2 eV", "r2SCAN": {"vacuum_step_hafnia_less_silica_eV": -2.752, "slab_gap_eV": 0.025, "highest_filled_state_shares": {"O": 0.95, "Si": 0.05, "Hf": 0.0, "Tc": 0.0, "Te": 0.0}, "lowest_empty_state_shares": {"O": 0.44, "Si": 0.0, "Hf": 0.05, "Tc": 0.52, "Te": 0.0}, "threshold_shift_V": 1.251, "largest_force_left_eV_per_angstrom": 0.201, "dopants": {"Tc": {"effective_coordination_number": 4.04, "oxygen_bond_angstrom": 1.73, "share_of_its_oxygens_on_Si": 0.0, "share_of_its_oxygens_on_Hf": 0.58}, "Te": {"effective_coordination_number": 2.96, "oxygen_bond_angstrom": 1.896, "share_of_its_oxygens_on_Si": 0.6, "share_of_its_oxygens_on_Hf": 0.0}}, "Si_O_Si_bridges": 45, "oxygens_on_one_Si": 6, "O_O_bonds": 0}, "structure_from_the_learned_potentials": {"cell_angstrom": [10.5, 10.5, 32.0], "elements": "O Si O O O O Si O O O Si O O O Si O O Si O Si O Si O O O Si O Si Si O Si Si O O O O Si O O O O O Si O O O O O Si Si Si Si O O O O O O O O Si O O Si Si Si O O Si O Si O O Hf O Hf Hf Hf Hf O Hf O Hf Hf O O Hf O Hf O Hf O Hf O O Hf O O O Hf O Hf O O O O O O O O O O Hf O O O O O O O O O O O Hf Hf Hf O Hf O O Hf O O O O Hf O Hf O Hf O O O Tc O O O Tc Te O O O O O Tc O O O O O Tc Tc O O O O O O O Te O O Tc O O O", "tags": "010100001001101001000101011101000010001111011110110101011011111010010011112211221221121212112222111112212221122121222111122212211112121112222121111111111111111111111111111111111", "positions_angstrom": [[2.121, 7.28, 5.306], [6.779, 8.07, 9.888], [10.264, 1.556, 8.041], [4.99, 1.816, 11.576], [2.691, 8.242, 7.795], [8.355, 8.876, 6.861], [4.831, 10.38, 6.19], [0.05, 10.174, 6.08], [7.049, 6.43, 16.609], [6.27, 8.581, 8.428], [0.687, 0.964, 6.817], [3.243, 8.089, 11.749], [1.519, 2.546, 9.903], [10.127, 7.461, 5.677], [1.701, 7.685, 11.51], [0.096, 8.623, 8.093], [5.405, 4.219, 6.456], [5.106, 5.76, 10.255], [1.073, 3.748, 7.646], [0.381, 2.865, 8.8], [3.674, 9.359, 5.611], [9.0, 3.097, 11.054], [3.021, 3.514, 5.783], [8.067, 7.168, 9.924], [0.8, 4.905, 5.322], [4.21, 8.643, 12.938], [8.398, 8.815, 12.966], [3.696, 0.829, 11.557], [0.868, 6.426, 5.89], [4.361, 4.759, 23.074], [1.425, 3.586, 6.071], [3.498, 0.993, 8.412], [4.831, 1.484, 5.716], [4.603, 10.494, 7.782], [6.872, 0.487, 12.926], [6.742, 6.724, 6.699], [9.913, 8.779, 6.631], [4.023, 2.496, 8.014], [3.451, 0.552, 9.975], [3.568, 5.365, 10.675], [5.82, 8.486, 13.031], [1.958, 3.796, 12.18], [6.857, 8.356, 6.943], [1.492, 6.251, 12.195], [1.412, 7.482, 9.97], [9.607, 3.501, 9.599], [7.424, 5.218, 19.027], [1.055, 6.288, 7.508], [2.711, 5.185, 12.036], [7.042, 4.618, 12.441], [1.317, 7.613, 8.398], [6.985, 9.446, 12.422], [0.813, 2.128, 5.668], [10.242, 2.336, 11.819], [2.126, 0.716, 7.56], [3.672, 7.889, 14.297], [2.239, 1.309, 12.1], [6.137, 9.443, 5.947], [6.589, 3.162, 13.129], [5.454, 7.303, 10.532], [3.531, 6.291, 14.653], [7.679, 2.126, 11.007], [6.64, 7.301, 20.5], [5.452, 5.758, 7.069], [6.515, 1.863, 12.137], [3.242, 7.932, 6.278], [4.287, 6.706, 6.462], [6.904, 9.438, 10.823], [4.372, 2.923, 6.471], [5.309, 5.519, 8.676], [1.324, 2.488, 11.518], [6.066, 4.84, 11.178], [4.494, 0.419, 19.177], [7.896, 5.751, 21.206], [2.608, 3.534, 24.673], [4.359, 4.948, 25.159], [6.504, 5.027, 15.498], [9.793, 3.536, 22.528], [4.358, 10.195, 25.172], [6.113, 6.06, 24.878], [6.17, 8.365, 22.435], [9.607, 3.53, 24.677], [0.858, 4.945, 25.159], [2.705, 8.571, 22.585], [1.014, 7.509, 22.551], [2.608, 0.808, 24.876], [9.763, 8.36, 22.644], [4.357, 8.821, 26.644], [0.81, 0.708, 21.412], [7.855, 3.572, 26.631], [4.439, 0.638, 21.33], [7.958, 7.21, 22.713], [9.609, 2.279, 26.261], [2.608, 8.782, 24.689], [4.355, 3.576, 26.63], [0.86, 10.194, 25.172], [9.501, 4.635, 20.969], [1.831, 6.316, 18.321], [0.757, 10.033, 23.09], [6.563, 7.04, 18.453], [4.389, 7.522, 22.525], [7.86, 4.946, 25.162], [0.858, 6.38, 26.69], [7.867, 9.854, 22.93], [4.359, 1.137, 26.689], [6.106, 3.536, 24.675], [6.106, 8.783, 24.689], [6.361, 1.689, 21.784], [7.824, 4.43, 22.976], [0.859, 1.136, 26.691], [0.861, 3.574, 26.629], [9.782, 9.74, 21.107], [2.609, 7.527, 26.268], [2.574, 10.156, 21.231], [7.864, 6.38, 26.692], [9.608, 0.803, 24.881], [6.111, 0.808, 24.878], [4.023, 2.38, 22.288], [3.033, 9.117, 17.506], [2.701, 4.955, 20.688], [1.147, 2.411, 22.35], [9.61, 6.058, 24.874], [9.607, 8.779, 24.687], [4.359, 6.381, 26.688], [5.864, 3.446, 22.602], [7.857, 10.193, 25.174], [6.109, 2.284, 26.259], [0.87, 4.771, 23.088], [2.603, 3.857, 22.547], [0.665, 8.77, 12.18], [6.932, 5.637, 13.672], [2.61, 2.284, 26.258], [4.376, 10.058, 23.045], [2.607, 6.06, 24.874], [6.252, 3.721, 17.272], [2.34, 1.365, 17.435], [7.836, 0.442, 21.217], [7.859, 1.134, 26.694], [9.61, 7.526, 26.268], [0.859, 8.821, 26.644], [6.11, 7.529, 26.27], [6.309, 4.423, 20.928], [7.854, 8.82, 26.646], [9.987, 7.084, 14.119], [6.432, 3.6, 19.011], [4.018, 10.225, 12.699], [10.272, 2.337, 16.962], [0.604, 8.513, 15.956], [9.397, 8.719, 19.37], [10.102, 8.996, 13.753], [8.26, 3.766, 15.499], [5.737, 8.798, 17.846], [6.022, 9.815, 21.035], [2.021, 6.056, 15.281], [8.512, 7.733, 18.201], [8.973, 2.176, 15.857], [4.857, 3.124, 19.409], [4.762, 0.438, 16.326], [4.586, 6.167, 18.778], [7.802, 1.164, 16.52], [0.148, 1.219, 19.416], [1.511, 2.122, 18.698], [4.447, 10.003, 17.68], [9.562, 1.446, 14.448], [3.696, 5.424, 13.293], [8.559, 4.412, 11.89], [1.346, 3.775, 18.452], [7.454, 2.282, 19.348], [4.608, 5.659, 15.641], [9.438, 7.381, 20.601], [0.334, 6.708, 15.847], [0.385, 9.026, 18.696], [2.512, 1.954, 20.123], [2.995, 6.243, 19.53], [8.224, 10.063, 19.304], [9.273, 1.716, 21.815], [2.837, 7.711, 20.364]]}, "structure_after_r2SCAN": {"cell_angstrom": [10.5, 10.5, 32.0], "elements": "O Si O O O O Si O O O Si O O O Si O O Si O Si O Si O O O Si O Si Si O Si Si O O O O Si O O O O O Si O O O O O Si Si Si Si O O O O O O O O Si O O Si Si Si O O Si O Si O O Hf O Hf Hf Hf Hf O Hf O Hf Hf O O Hf O Hf O Hf O Hf O O Hf O O O Hf O Hf O O O O O O O O O O Hf O O O O O O O O O O O Hf Hf Hf O Hf O O Hf O O O O Hf O Hf O Hf O O O Tc O O O Tc Te O O O O O Tc O O O O O Tc Tc O O O O O O O Te O O Tc O O O", "tags": "010100001001101001000101011101000010001111011110110101011011111010010011112211221221121212112222111112212221122121222111122212211112121112222121111111111111111111111111111111111", "positions_angstrom": [[2.121, 7.28, 5.306], [6.863, 8.106, 9.862], [10.264, 1.556, 8.041], [5.091, 1.938, 11.546], [2.691, 8.242, 7.795], [8.355, 8.876, 6.861], [4.831, 10.38, 6.19], [0.05, 10.174, 6.08], [7.417, 7.576, 16.395], [6.27, 8.581, 8.428], [0.687, 0.964, 6.817], [3.349, 8.298, 11.59], [1.536, 2.576, 9.898], [10.127, 7.461, 5.677], [1.809, 7.82, 11.482], [0.096, 8.623, 8.093], [5.405, 4.219, 6.456], [5.192, 5.777, 10.26], [1.073, 3.748, 7.646], [0.381, 2.865, 8.8], [3.674, 9.359, 5.611], [9.074, 3.177, 11.066], [3.021, 3.514, 5.783], [8.167, 7.216, 9.812], [0.8, 4.905, 5.322], [4.304, 8.794, 12.821], [8.526, 8.909, 12.941], [3.779, 0.98, 11.544], [0.868, 6.426, 5.89], [5.235, 6.171, 22.916], [1.425, 3.586, 6.071], [3.498, 0.993, 8.412], [4.831, 1.484, 5.716], [4.603, 10.494, 7.782], [6.976, 0.575, 12.884], [6.742, 6.724, 6.699], [9.913, 8.779, 6.631], [4.023, 2.496, 8.014], [3.485, 0.616, 9.993], [3.671, 5.465, 10.787], [5.912, 8.616, 12.98], [1.915, 3.98, 12.142], [6.857, 8.356, 6.943], [1.683, 6.47, 12.335], [1.419, 7.476, 9.983], [9.645, 3.556, 9.599], [8.243, 6.533, 18.856], [1.055, 6.288, 7.508], [2.796, 5.3, 12.135], [7.126, 4.699, 12.423], [1.317, 7.613, 8.398], [7.112, 9.538, 12.378], [0.813, 2.128, 5.668], [10.307, 2.404, 11.837], [2.126, 0.716, 7.56], [3.725, 8.037, 14.138], [2.359, 1.505, 12.129], [6.137, 9.443, 5.947], [6.715, 3.256, 13.133], [5.606, 7.302, 10.566], [3.689, 6.495, 14.659], [7.765, 2.208, 10.999], [7.467, 8.668, 20.327], [5.452, 5.758, 7.069], [6.607, 1.973, 12.132], [3.242, 7.932, 6.278], [4.287, 6.706, 6.462], [7.041, 9.471, 10.782], [4.372, 2.923, 6.471], [5.309, 5.519, 8.676], [1.379, 2.613, 11.512], [6.166, 4.824, 11.13], [5.252, 1.776, 18.985], [8.781, 7.189, 21.061], [3.491, 4.972, 24.513], [5.241, 6.386, 24.999], [6.878, 5.97, 15.474], [10.672, 4.946, 22.371], [5.241, 11.633, 25.012], [6.996, 7.498, 24.719], [7.022, 9.793, 22.251], [10.49, 4.968, 24.517], [1.741, 6.383, 24.999], [3.552, 10.035, 22.416], [1.874, 8.955, 22.432], [3.491, 2.246, 24.716], [10.615, 9.792, 22.472], [5.24, 10.259, 26.484], [1.66, 2.135, 21.208], [8.737, 5.01, 26.472], [5.35, 2.068, 21.158], [8.812, 8.637, 22.569], [10.492, 3.717, 26.101], [3.49, 10.22, 24.529], [5.238, 5.014, 26.47], [1.742, 11.631, 25.012], [10.352, 6.018, 20.801], [2.614, 7.595, 18.188], [1.634, 11.48, 22.908], [7.391, 8.348, 18.238], [5.232, 8.977, 22.337], [8.743, 6.384, 25.002], [1.741, 7.818, 26.53], [8.759, 11.27, 22.758], [5.242, 2.575, 26.529], [6.988, 4.973, 24.515], [6.989, 10.221, 24.529], [7.262, 3.075, 21.71], [8.7, 5.868, 22.828], [1.742, 2.573, 26.531], [1.744, 5.012, 26.47], [10.657, 11.118, 20.892], [3.492, 8.964, 26.108], [3.463, 11.629, 21.061], [8.747, 7.817, 26.533], [10.491, 2.24, 24.721], [6.993, 2.246, 24.719], [4.886, 3.787, 22.141], [3.818, 10.365, 17.507], [3.538, 6.311, 20.51], [2.022, 3.835, 22.154], [10.492, 7.496, 24.715], [10.489, 10.217, 24.528], [5.241, 7.819, 26.528], [6.724, 4.837, 22.48], [8.74, 11.631, 25.014], [6.992, 3.721, 26.1], [1.747, 6.189, 22.928], [3.471, 5.261, 22.401], [0.776, 8.926, 12.155], [6.974, 5.872, 13.51], [3.492, 3.722, 26.098], [5.268, 11.494, 22.881], [3.49, 7.498, 24.714], [6.902, 4.913, 17.343], [2.837, 2.695, 17.123], [8.736, 1.855, 21.037], [8.742, 2.572, 26.534], [10.493, 8.964, 26.108], [1.742, 10.259, 26.484], [6.993, 8.967, 26.11], [7.18, 5.847, 20.815], [8.737, 10.258, 26.486], [10.178, 7.454, 14.361], [7.283, 4.901, 19.045], [4.116, 10.38, 12.682], [10.675, 3.374, 16.799], [1.207, 9.063, 15.693], [10.187, 10.054, 19.16], [10.227, 9.269, 13.686], [8.562, 4.627, 15.39], [6.559, 10.142, 17.665], [6.9, 11.242, 20.852], [2.232, 6.322, 15.415], [9.304, 9.012, 17.978], [9.258, 3.068, 15.882], [5.809, 4.247, 19.607], [5.344, 1.693, 16.15], [5.36, 7.569, 18.673], [8.128, 2.237, 16.823], [0.822, 2.541, 19.265], [2.072, 3.47, 18.406], [5.217, 11.286, 17.545], [9.652, 2.098, 14.559], [3.757, 5.424, 13.441], [8.657, 4.501, 11.903], [1.756, 5.09, 18.07], [8.444, 3.693, 19.337], [4.913, 6.156, 15.642], [10.291, 8.739, 20.434], [0.743, 7.331, 16.015], [1.141, 10.366, 18.423], [3.165, 3.432, 19.77], [3.772, 7.637, 19.397], [9.002, 11.381, 19.142], [10.163, 3.105, 21.696], [3.559, 9.096, 20.234]]}, "run_times": ["melt and quench of 2 cells with the learned potential PET-MAD, 64 runs (177 atoms): 2,347 to 5,969 s each on 4 vCPUs (AMD EPYC, Intel Xeon).", "r²SCAN relaxation, 125 runs (177 atoms): 145 to 1,381 s each on 16 vCPUs (AMD EPYC, Intel Xeon).", "HSE06 single point, 3 runs (177 atoms): 746 to 1,164 s each on 16 vCPUs (AMD EPYC)."]}